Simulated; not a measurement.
{"what": "The passage of one Li atom through monolayer 1H-WSe₂ with no defect.", "series": ["Metals through monolayer 1H-WSe₂ with no defect (the metal changes)", "Li through monolayer 1H-WSe₂ with no defect, under biaxial tension (the strain changes)", "Li through openings in monolayer 1H-WSe₂ (the opening changes)", "Li through sheets with no defect (the sheet changes)"], "method": "Plane-wave PAW DFT in our DFT code, with a smooth cutoff about 450 eV, Gaussian smearing of 0.01 eV, a dipole correction and a search for lower electronic states at each minimum and top. Structures, and every value that names no other method, are from r²SCAN+rVV10 on Γ alone, at its own lattice constant. The values of HSE06+rVV10, rev-vdW-DF2, RPBE are single points at those structures, and not their own minima or saddles. HSE06's rVV10 has our DFT code's own fitted damping. RPBE has no dispersion. Each value under energies includes the change that r²SCAN+rVV10 gave on a Γ-centred 3×3 k-mesh. The periodic cell is neutral, with one guest, and the sheet free-standing, with no substrate, metal film or field. Energies are static, with no zero-point or thermal terms, and with collinear spin and no spin–orbit coupling.", "search": "The learned potential PET-MAD-S 1.6 proposed the structures: it dropped the atom on up to ten spots of each face (or of one, where they're alike) and put it at 16 random places in the sheet, all within 2.5 Å of the cell's middle, and relaxed 4 ways through, of which 1 had its minima relaxed in DFT. The minima and tops given here were then relaxed in r²SCAN+rVV10, with every atom free and the cell fixed, the tops by a climbing elastic band. The atom was also dropped on any of the usual sites that those lacked in r²SCAN+rVV10 itself. The path is the lowest over all those hops, which may be joined through copies by symmetry. Hops that looked far lower than the highest weren't climbed. No path was tried on which the atom stays behind in place of one of the sheet's, so a lower route may exist.", "lab_check": "The barriers are unchecked, as we found no measured one for a metal's passage through a known opening. Against related measurements, mostly on supported sheets or bulk crystals, r²SCAN+rVV10 missed two of our marks. Taking a top under the free atom's energy plus 0.3 eV as passable, it gave 4 of 5 reported outcomes (3 of them inferred with DFT's help), but not the only one that was blocked, Au at bilayer silica. For K on graphene it gave a binding 46% (0.46 eV) stronger, and a height just over 7% lower, than those on graphite, against marks of 25% and 7%. It met our marks on 6 bond lengths in graphene's holes (1.2% off on average; 4 are EXAFS fits of N-doped carbon powders) and on adatoms' sites and magnetism (5 of 6 right, but not Co's site).", "known_errors": "The search can miss a lower path or minimum. A second one, with other random starts and twice the effort, moved 5 of 58 random cases' barriers by over 0.1 eV: one down by 0.4 eV (53%), and four up by 8 to 14%. Another learned potential led DFT to a barrier over 0.1 eV lower in 2 of 27 (by 4 to 5%), and to such a deeper minimum in 1 of 28 (by 7% of its binding). Cells about twice as large moved 10 barriers by 0.05 eV on average (1.5% of their mean, but 45% of the smallest), and their binding energies by up to 7%, though the cases that depend most on the k-mesh weren't among them. In 4 cases VASP, on the same structures, differed by up to 0.02 eV in the barrier (at most 8%) and up to 0.13 eV in the binding energy (29% of that one).", "definitions": "A minimum counts if the guest has pulled none of the sheet's atoms from its place, or else only where no other was found. A landing is the lowest such one that an atom dropped from that side relaxed into, which can lie within the sheet, or at which the proposed paths stopped at over 2.2 Å from the middle on that side, if the way from there has the same top. A barrier is the path's top over that landing, so it leaves out the energy to get away again afterwards. The binding energy is the free atom's and the empty sheet's, less that of the deepest minimum that counts, which needn't lie on the path. A height is over the sheet's middle plane, as that lies about the atom. The solid metal is bcc Li.", "empty_sheet": {"cell": "W27Se54", "unstrained_lattice_constant_A": 3.299, "faces_are_alike": true, "widest_straight_channel_radius_to_the_nuclei_A": 1.9, "cell_moment_muB": {"r²SCAN+rVV10": 0.0, "HSE06+rVV10": 0.0, "rev-vdW-DF2": 0.0, "RPBE": 0.0}, "highest_filled_and_lowest_empty_level_from_the_upper_vacuum_eV": {"r²SCAN+rVV10": [-5.34, -3.64], "HSE06+rVV10": [-5.56, -3.5]}}, "free_atom_moment_muB": {"r²SCAN+rVV10": 1.0, "HSE06+rVV10": 1.0, "rev-vdW-DF2": 1.0, "RPBE": 1.0}, "energies": {"barrier_from_above_eV": {"r²SCAN+rVV10": 2.95, "HSE06+rVV10": 2.79, "rev-vdW-DF2": 3.02, "RPBE": 2.9}, "binding_energy_eV": {"r²SCAN+rVV10": 1.2, "HSE06+rVV10": 1.18, "rev-vdW-DF2": 1.03, "RPBE": 0.68}, "top_over_the_free_atom_eV": {"r²SCAN+rVV10": 1.75, "HSE06+rVV10": 1.61, "rev-vdW-DF2": 1.99, "RPBE": 2.22}, "deepest_minimum_over_the_solid_metal_eV": {"r²SCAN+rVV10": 0.42}, "top_over_the_solid_metal_eV": {"r²SCAN+rVV10": 3.37}}, "agreement": {"barrier_from_above": "The 4 functionals span 0.23 eV (8% of r²SCAN+rVV10's value), and agree on the sign.", "binding_energy": "The 4 functionals span 0.52 eV (43% of r²SCAN+rVV10's value), and agree on the sign.", "top_over_the_free_atom": "The 4 functionals span 0.61 eV (35% of r²SCAN+rVV10's value), and agree on the sign."}, "rates": {"about": "log₁₀ of the passages a second of an atom at the upper landing, by Arrhenius's law with an assumed, and not calculated, attempt frequency of 10¹³ per second. It leaves out getting away on the far side, and the atom's leaving by easier ways.", "at_100_C": {"r²SCAN+rVV10": -26.8, "HSE06+rVV10": -24.7, "rev-vdW-DF2": -27.8, "RPBE": -26.2, "spread_in_decades": 3.1}, "at_400_C": {"r²SCAN+rVV10": -9.1, "HSE06+rVV10": -7.9, "rev-vdW-DF2": -9.6, "RPBE": -8.7, "spread_in_decades": 1.7}}, "landing_from_above": {"height_A": 3.16, "nearest_neighbours_A": {"Se": [2.47, 2.47, 2.47]}, "guest_hirshfeld_moment_muB": 0.0, "guest_bader_charge_e": 0.9, "largest_move_of_a_sheet_atom_A": 0.05, "cell_moment_muB": {"r²SCAN+rVV10": 1.0, "HSE06+rVV10": 1.0, "rev-vdW-DF2": 1.0, "RPBE": 1.0}, "about_the_moments": "On the finer k-mesh r²SCAN+rVV10 gives the cell 0.56 μB, so these moments, and the splitting of any levels, come partly from the coarser one.", "highest_filled_and_lowest_empty_level_from_the_upper_vacuum_eV": {"r²SCAN+rVV10": [-3.33, -3.25], "HSE06+rVV10": [-3.4, -3.12]}}, "top_of_the_path": {"height_A": 0.33, "nearest_neighbours_A": {"W": [2.27, 2.27, 2.29], "Se": [2.3, 2.35, 2.35, 2.64]}, "guest_hirshfeld_moment_muB": 0.03, "guest_bader_charge_e": 0.8, "largest_move_of_a_sheet_atom_A": 0.36, "cell_moment_muB": {"r²SCAN+rVV10": 1.0, "HSE06+rVV10": 1.0, "rev-vdW-DF2": 1.0, "RPBE": 1.0}, "highest_filled_and_lowest_empty_level_from_the_upper_vacuum_eV": {"r²SCAN+rVV10": [-5.13, -4.24], "HSE06+rVV10": [-5.47, -4.04]}, "energy_of_bending_the_sheet_alone_eV": 2.33}, "path": {"about": "From above to below, in r²SCAN+rVV10, without the finer mesh. Energies count from the landing from above, and the images' include the smearing's entropy.", "steps": [{"minimum_eV": 0.0, "height_A": 3.16, "nearest_neighbours_A": {"Se": [2.47, 2.47, 2.47]}}, {"hop": "not climbed, as it looked far lower than the highest"}, {"minimum_eV": 0.18, "height_A": 3.29, "nearest_neighbours_A": {"Se": [2.53, 2.53, 2.53]}}, {"hop": "climbed", "top_eV": 3.02, "images_height_A": [3.29, 2.55, 1.83, 1.1, 0.33, -0.0], "images_eV": [0.18, 0.62, 1.54, 2.51, 3.02, 3.0], "images_cell_moment_muB": [1.0, 1.0, 1.0, 1.0, 1.0, 3.0]}, {"minimum_eV": 3.0, "height_A": -0.0, "nearest_neighbours_A": {"W": [2.27, 2.27, 2.27], "Se": [2.47, 2.47, 2.47, 2.47, 2.48, 2.48]}}, {"hop": "a copy of another by symmetry", "top_eV": 3.02, "images_height_A": [0.0, -0.33, -1.1, -1.83, -2.55, -3.29], "images_eV": [3.0, 3.02, 2.51, 1.54, 0.62, 0.18], "images_cell_moment_muB": [3.0, 1.0, 1.0, 1.0, 1.0, 1.0]}, {"minimum_eV": 0.18, "height_A": -3.29, "nearest_neighbours_A": {"Se": [2.53, 2.53, 2.53]}}, {"hop": "not climbed, as it looked far lower than the highest"}, {"minimum_eV": 0.0, "height_A": -3.16, "nearest_neighbours_A": {"Se": [2.47, 2.47, 2.47]}}]}, "structures": {"about": "Cartesian positions in Å, from r²SCAN+rVV10, of the guest and of 24 of the sheet's atoms about its way.", "cell": [[14.846, 8.572, 0.0], [-14.846, 8.572, 0.0], [0.0, 0.0, 17.0]], "empty": ["W 3.30 1.90 0.00", "W 0.00 1.90 0.00", "Se 1.65 0.95 1.67", "Se 1.65 0.95 -1.67", "Se 0.00 3.81 1.67", "Se 0.00 3.81 -1.67", "W -3.30 -3.81 0.00", "Se -1.65 -4.76 1.67", "Se -1.65 -4.76 -1.67", "W 0.00 -3.81 0.00", "Se 1.65 -4.76 1.67", "Se 1.65 -4.76 -1.67", "W -1.65 -0.95 0.00", "Se 0.00 -1.90 1.67", "Se 0.00 -1.90 -1.67", "W 3.30 -3.81 0.00", "W 1.65 -0.95 0.00", "Se 3.30 -1.90 1.67", "Se 3.30 -1.90 -1.67", "Se -3.30 -1.90 1.67", "Se -3.30 -1.90 -1.67", "W -3.30 1.90 0.00", "Se -1.65 0.95 1.67", "Se -1.65 0.95 -1.67"], "landing_from_above": ["Li 1.65 -0.95 3.18", "W 3.33 1.91 0.01", "W -0.03 1.91 0.01", "Se 1.65 1.00 1.66", "Se 1.65 0.95 -1.63", "Se -0.01 3.82 1.66", "Se 0.00 3.81 -1.66", "W -3.30 -3.81 0.00", "Se -1.66 -4.78 1.66", "Se -1.65 -4.76 -1.66", "W 0.01 -3.84 0.01", "Se 1.65 -4.79 1.68", "Se 1.65 -4.77 -1.67", "W -1.67 -0.93 0.01", "Se -0.04 -1.93 1.66", "Se 0.00 -1.91 -1.63", "W 3.29 -3.84 0.01", "W 1.65 -0.95 0.03", "Se 3.34 -1.93 1.66", "Se 3.30 -1.91 -1.63", "Se -3.32 -1.90 1.66", "Se -3.30 -1.90 -1.66", "W -3.30 1.91 0.00", "Se -1.67 0.96 1.68", "Se -1.66 0.96 -1.67"], "top_of_the_path": ["Li 0.00 -0.03 0.37", "W 3.33 1.92 0.01", "W 0.00 2.23 0.02", "Se 1.68 0.97 1.65", "Se 1.63 0.94 -1.56", "Se 0.00 3.97 1.77", "Se 0.00 3.94 -1.76", "W -3.34 -3.81 0.00", "Se -1.67 -4.77 1.67", "Se -1.66 -4.75 -1.67", "W 0.00 -3.85 0.01", "Se 1.67 -4.77 1.67", "Se 1.66 -4.75 -1.67", "W -1.97 -1.12 0.03", "Se 0.00 -1.94 1.66", "Se 0.00 -1.85 -1.54", "W 3.34 -3.81 0.00", "W 1.97 -1.12 0.03", "Se 3.45 -1.99 1.78", "Se 3.42 -1.97 -1.76", "Se -3.45 -1.99 1.78", "Se -3.42 -1.97 -1.76", "W -3.33 1.92 0.01", "Se -1.68 0.97 1.65", "Se -1.63 0.94 -1.56"]}, "run_times": ["relaxation with r²SCAN+rVV10 in our DFT code (3 atoms): 8 s on 8 vCPUs (AMD EPYC).", "starting structures, relaxed by the learned potential PET-MAD-S 1.6 (81 atoms): 38 s on 4 vCPUs (AMD EPYC).", "r²SCAN+rVV10 relaxations in our DFT code, with searches for lower electronic states, 8 runs (81 to 82 atoms): 138 to 1,491 s each on 16 vCPUs (AMD EPYC).", "a search for resting places and paths, by the learned potential PET-MAD-S 1.6 (82 atoms): 577 s on 8 vCPUs (Intel Xeon).", "r²SCAN+rVV10 climbing elastic band in our DFT code, with a search for lower electronic states at its top (82 atoms): 1,118 s on 16 vCPUs (AMD EPYC).", "single points in our DFT code, with searches for lower electronic states, by r²SCAN+rVV10, rev-vdW-DF2, RPBE, 4 runs (1 to 82 atoms): 48 to 1,754 s each on 16 vCPUs (AMD EPYC).", "HSE06+rVV10 single point in our DFT code, started from r²SCAN+rVV10's, with searches for lower electronic states, 3 runs (1 to 82 atoms): 12 to 54 s each on one H200.", "single points in our DFT code, with searches for lower electronic states, by r²SCAN+rVV10 (81 atoms): 525 s on 16 vCPUs (AMD EPYC).", "HSE06+rVV10 single point in our DFT code, started from r²SCAN+rVV10's, with searches for lower electronic states (81 atoms): 42 s on one H100.", "r²SCAN+rVV10 relaxation of the solid metal in our DFT code (1 atoms): 15 s on 8 vCPUs (AMD EPYC)."]}